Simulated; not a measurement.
{"formula": "ScV2O4", "space_group": "I4_1/amd", "property": "band gap", "method": {"name": "HSE06, without phonons or spin–orbit coupling", "program": "dft", "known_error": "In our tests HSE06 left no gap in two magnets that are measured to have one of about 1 eV or more."}, "notes": ["Those differ slightly, which adds to the error of any difference between the runs, and can by itself fail a check.", "The calculation keeps the crystal's symmetry, so it could miss a gap that needs orbitals or charges to order, or atoms to pair.", "The remaining notes are on the crystal's structure and ground state.", "r²SCAN+U can choose the wrong magnetic order, or give one to a crystal that really has none."], "caution": "The crystal's structure or ground state is in some doubt; see the notes after the results.", "structure": {"origin_choice": 2, "cell": {"a": 5.995, "c": 8.836}, "sites": [["Sc", "4a", 0, 0.75, 0.125], ["V", "8d", 0, 0, 0.5], ["O", "16h", 0, 0.0131, 0.2615]], "relaxed_in": "r²SCAN+U (U = 1 eV on V)", "starting_structure": "a calculated one from the Open Quantum Materials Database"}, "values": {"band_gap_eV": 0.0, "sizes_of_the_largest_moments_within_atomic_spheres_μB": {"V": 1.85}}, "ground_state": {"method": "r²SCAN+U", "program": "dft", "energy_above_hull_meV_per_atom": 27, "band_gap_eV": 0.0, "magnetic_order": "antiferromagnetic"}, "notes_on_the_results": {"notes": ["The valence and conduction bands overlap, by at least 0.07 eV.", "The remaining notes are on the crystal's structure and ground state.", "The crystal comes out as a metal with its U, which suits insulators: a U favours moments, and an order of charges or orbitals that would open a gap can be missed."]}, "run_times": {"this_property": ["HSE06 single point with band energies (14 atoms, 5×5×5 k-mesh, bands at 5 k-points, spin-polarised): 85 s on 16 vCPUs (AMD EPYC).", "PBEsol+U single point, 2 runs (14 atoms, 16 k-points, spin-polarised): 8 to 9 s each on 4 vCPUs (AMD EPYC).", "PBEsol+U search for the lowest filling of the orbitals (14 atoms, 16 k-points, spin-polarised, light settings): 92 s on 4 vCPUs (AMD EPYC).", "HSE06 single point with band energies (14 atoms, 5×5×5 k-mesh, bands at 7 k-points, spin-polarised): 22 min on 16 vCPUs (AMD EPYC).", "Together these used 6.3 vCPU-hours."]}}